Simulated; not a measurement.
{"layers_of": "TaCp", "formula": "TaC5H5", "series": "Only the coverage changes.", "abbreviations": {"Cp": "cyclopentadienyl, C5H5"}, "face": "Al₃Ta(110)", "about": "Part of a network of reactions for the thermal atomic layer deposition of Al3Ta on itself. The slab was cut from the crystal at rev-vdW-DF2's lattice (a = 3.846, c = 8.550 Å), and is 8.1 Å thick, with its lowest 57% of atoms held and Al outermost. In rev-vdW-DF2 it had the lowest surface energy of 23 endings of 9 low-index faces that aren't polar, each in its smallest cell, at chemical potentials midway between those of the film's equilibria with its two neighbouring solids. In rev-vdW-DF2's tests of this slab with Cl, CO and an adatom, a finer k-mesh than the energies' moved an energy of adsorption by up to 0.01 eV (0.7%), a wider cell (where the site was the same) by 0.01 eV (0.6%), and more held layers by 0.04 eV (2.3%), where the percentages are of those energies' mean size.", "method": "Plane-wave PAW DFT in our DFT code. rev-vdW-DF2 made the structures and vibrations, from starts that learned potentials proposed, and r²SCAN+rVV10, optB88-vdW and RPBE are single points on those structures. optB88-vdW is close kin to rev-vdW-DF2, so their agreement shows little. RPBE has no dispersion, so it binds large fragments too weakly, to the slab and to each other. A star marks what is adsorbed. Energies are electronic, with no zero-point energy unless they say so. PET-MAD ran with D3 dispersion. The slab is Al66Ta18, with its lowest 48 atoms held, in a cell of 1.40 nm² by 27.5 Å, with a dipole correction. Its k-mesh is 2×2 shifted for structures and 3×3 for energies, which are extrapolated from a Gaussian smearing of 0.2 eV. Each energy had a search for lower electronic states. rev-vdW-DF2's also tested for a magnet, and the other methods have spin only where it found one. Each layer is the lowest that was found with every copy whole and touching the slab, and with no atom of the slab over about 1.8 Å from its site. It has to repeat with the cell, so an order that doesn't fit is missed. Copies may not come within bonding distance, of about 1.25 single bonds, except by metal, Si or B atoms, or as bare P. Nothing here tests a layer against breaking up, or against a compound of the film. The cell holds only a few copies, and some counts can't pack evenly in it. So where the binding jumps, and by how much, depends on the cell as well as on the ligand. ", "known_errors": ["Against 9 binding energies of H, O and small molecules on Ru, Rh and Ir, derived from measurements, the mean absolute error was 0.33 eV (29% of the mean size) in rev-vdW-DF2, 0.49 (43%) in r²SCAN+rVV10, 0.33 (29%) in optB88-vdW and 0.29 (25%) in RPBE. In rev-vdW-DF2, all of them were too strong. RPBE's error is mostly that of NH₃ and two alkanes, which it binds too weakly or not at all. In rev-vdW-DF2, 7 differences between them of over 0.2 eV (0.61 on average) were 25% off, and 100% had the right sign. So rev-vdW-DF2 missed our pass mark (0.2 eV and 25%, with differences under 50% off and 85% right in sign). Trends between faces are barely tested. No measured case had a halogen, a precursor or a large ligand, or was on Mo or a compound.", "Against the 7 densest layers seen in vacuum on Ru and Rh, the mean absolute error was 0.10 of a layer (17% of the mean size) in rev-vdW-DF2, 0.14 (23%) in r²SCAN+rVV10, 0.10 (17%) in optB88-vdW and 0.08 (14%) in RPBE. Ours end where one more molecule binds by under 30 kT, partly at assumed temperatures, and Cl's and Br's were 56% and 31% too dense in rev-vdW-DF2, though slow sticking may limit the measured ones. Against 2 measured falls of binding with coverage on Ru, the mean absolute error was 0.18 eV (41% of the mean size) in rev-vdW-DF2, 0.15 (34%) in r²SCAN+rVV10, 0.18 (40%) in optB88-vdW and 0.07 (16%) in RPBE. So rev-vdW-DF2 met our pass mark (20% in the layers, and 0.2 eV and 50% in the falls). No measured case was of a large ligand, or on Mo or a compound.", "For 42 random fragments and faces, a search twice as long from another seed differed by 0.010 eV a copy on average over 216 counts (4% of their mean change with coverage), and 0.24 at worst, where no atom of the slab had moved by over 0.8 Å. Where one had, it was 0.037 eV a copy on average over 69 counts (11% of their mean change with coverage), and 0.23 at worst.", "In 54 random cases with no spin in the narrower cells, VASP's r²SCAN+rVV10 gave the changes in a copy's mean energy with coverage within 0.011 eV of this program's on average (2.4% of their mean size), and 0.05 eV at worst."], "search": "At each count the learned potential PET-MAD began 48 to 96 relaxations, of ordered and random arrangements and of changes to the lowest. Another learned potential also ranked the lowest, with short anneals. DFT relaxed up to 5 of each count, and a lower one may exist.", "reaction": "Ta(solid) + 5 CH4(g) → Ta(Cp)* + 7.5 H2(g)", "how_to_read": "A further copy's energy is the mean for those added since the row before. Structures have z from the clean slab's highest atom, and leave out H. Distances between copies leave out H.", "clean_face_in_rev-vdW-DF2": {"sides_Å": [[10.88, 0.0], [-2.72, 12.82]], "repeats_of_its_smallest_cell": 6, "work_function_eV": 4.01, "highest_atoms_Å": "Ta 2.72 0.00 -1.26; Ta 8.16 0.00 -1.26; Ta 5.44 4.28 -1.26; Ta 0.00 4.27 -1.26; Ta 2.72 8.55 -1.26; Ta 8.16 8.55 -1.26; Al 5.44 0.00 -1.05; Al 0.00 0.00 -1.05; Al 8.16 4.28 -1.05; Al 2.72 4.27 -1.05; Al 5.44 8.55 -1.05; Al 0.00 8.55 -1.05; Al 6.80 2.14 0.00; Al 1.36 2.14 0.00; Al -1.36 6.41 0.00; Al 4.08 6.41 0.00; Al 6.80 10.69 0.00; Al 1.36 10.69 0.00; Al 4.08 2.14 0.00; Al 9.52 2.14 0.00; Al 6.80 6.41 0.00; Al 1.36 6.41 0.00; Al 4.08 10.69 0.00; Al -1.36 10.69 0.00"}, "layers": [{"copies": 1, "per_nm²": 0.7, "each_further_copy_eV": {"rev-vdW-DF2": 5.01, "r²SCAN+rVV10": 5.6, "optB88-vdW": 4.97, "RPBE": 6.01, "range": "1.04 eV, 19% of their mean size (0.63 eV without RPBE)", "signs": "agree"}, "in_rev-vdW-DF2": {"copies_by_their_bonds": {"Ta to 5 Al": 1}, "bonds_to_the_slab_Å": {"Ta–Al": "2.63 to 2.75"}, "mean_bader_charge_e": -0.41, "work_function_eV": 3.87, "largest_move_of_a_slab_atom_Å": 0.3, "structure_Å": "Ta 5.44 8.56 1.28; C 6.13 9.59 3.29; C 4.69 9.54 3.29; C 4.31 8.17 3.35; C 5.48 7.37 3.40; C 6.61 8.24 3.36"}}, {"copies": 2, "per_nm²": 1.4, "each_further_copy_eV": {"rev-vdW-DF2": 4.17, "r²SCAN+rVV10": 4.79, "optB88-vdW": 4.15, "RPBE": 5.63, "range": "1.48 eV, 32% of their mean size (0.64 eV without RPBE)", "signs": "agree"}, "mean_of_all_copies_eV": {"rev-vdW-DF2": 4.59, "r²SCAN+rVV10": 5.19, "optB88-vdW": 4.56, "RPBE": 5.82}, "in_rev-vdW-DF2": {"copies_by_their_bonds": {"Ta to 4 Al and 1 Ta": 1, "Ta to 5 Al": 1}, "bonds_to_the_slab_Å": {"Ta–Al": "2.70 to 2.94", "Ta–Ta": "2.75"}, "to_the_nearest_other_copy_Å": "2.91", "contacts_of_bonding_length_between_copies": {"Ta–Ta": 1}, "mean_bader_charge_e": -0.16, "work_function_eV": 3.67, "largest_move_of_a_slab_atom_Å": 0.27, "structure_Å": "Ta 5.21 4.25 1.42; C 3.99 5.37 3.20; C 5.09 4.72 3.83; C 4.92 3.31 3.68; C 3.71 3.09 2.97; C 3.15 4.36 2.65; Ta 8.12 4.30 1.38; C 8.30 5.32 3.57; C 8.13 3.92 3.76; C 9.28 3.25 3.22; C 10.15 4.25 2.71; C 9.56 5.52 2.92"}}, {"copies": 3, "per_nm²": 2.2, "each_further_copy_eV": {"rev-vdW-DF2": 5.08, "r²SCAN+rVV10": 5.69, "optB88-vdW": 5.01, "RPBE": 6.37, "range": "1.36 eV, 25% of their mean size (0.68 eV without RPBE)", "signs": "agree"}, "mean_of_all_copies_eV": {"rev-vdW-DF2": 4.76, "r²SCAN+rVV10": 5.36, "optB88-vdW": 4.71, "RPBE": 6.0}, "in_rev-vdW-DF2": {"copies_by_their_bonds": {"Ta to 5 Al": 2, "Ta to 4 Al and 1 Ta": 1}, "bonds_to_the_slab_Å": {"Ta–Al": "2.63 to 2.94", "Ta–Ta": "2.75"}, "to_the_nearest_other_copy_Å": "2.90 to 3.47", "contacts_of_bonding_length_between_copies": {"Ta–Ta": 1}, "mean_bader_charge_e": -0.31, "work_function_eV": 3.69, "largest_move_of_a_slab_atom_Å": 0.32, "structure_Å": "Ta 5.16 4.26 1.41; C 3.86 3.13 3.14; C 3.08 4.21 2.63; C 3.72 5.44 2.99; C 4.90 5.11 3.70; C 4.99 3.69 3.80; Ta 0.05 8.66 1.29; C 1.39 8.76 3.30; C 0.36 7.82 3.54; C -0.89 8.50 3.46; C -0.63 9.88 3.18; C 0.80 10.04 3.08; Ta 8.06 4.19 1.41; C 8.03 4.30 3.82; C 8.24 2.93 3.48; C 9.51 2.84 2.83; C 10.07 4.15 2.75; C 9.15 5.05 3.36"}}, {"copies": 4, "per_nm²": 2.9, "each_further_copy_eV": {"rev-vdW-DF2": 4.34, "r²SCAN+rVV10": 4.98, "optB88-vdW": 4.28, "RPBE": 6.06, "range": "1.78 eV, 36% of their mean size (0.70 eV without RPBE)", "signs": "agree"}, "mean_of_all_copies_eV": {"rev-vdW-DF2": 4.65, "r²SCAN+rVV10": 5.26, "optB88-vdW": 4.6, "RPBE": 6.02}, "in_rev-vdW-DF2": {"copies_by_their_bonds": {"Ta to 4 Al and 1 Ta": 2, "Ta to 5 Al": 2}, "bonds_to_the_slab_Å": {"Ta–Al": "2.71 to 3.03", "Ta–Ta": "2.76 to 2.77"}, "to_the_nearest_other_copy_Å": "2.90 to 2.91", "contacts_of_bonding_length_between_copies": {"Ta–Ta": 2}, "mean_bader_charge_e": -0.24, "work_function_eV": 3.61, "largest_move_of_a_slab_atom_Å": 0.37, "structure_Å": "Ta 5.22 4.01 1.47; C 4.07 2.65 3.19; C 3.15 3.63 2.70; C 3.62 4.91 3.08; C 4.84 4.74 3.79; C 5.12 3.34 3.85; Ta 5.36 8.69 1.42; C 6.57 7.83 3.31; C 5.43 8.52 3.82; C 5.57 9.90 3.51; C 6.81 10.08 2.82; C 7.42 8.80 2.70; Ta 2.44 8.67 1.44; C 2.22 8.03 3.83; C 1.05 7.60 3.14; C 0.38 8.76 2.66; C 1.13 9.91 3.07; C 2.27 9.45 3.77; Ta 8.12 4.18 1.41; C 8.10 4.40 3.82; C 8.37 3.03 3.53; C 9.63 2.96 2.87; C 10.13 4.29 2.74; C 9.19 5.18 3.33"}}, {"copies": 5, "per_nm²": 3.6, "each_further_copy_eV": {"rev-vdW-DF2": 6.34, "r²SCAN+rVV10": 6.87, "optB88-vdW": 6.27, "RPBE": 8.38, "range": "2.11 eV, 30% of their mean size (0.60 eV without RPBE)", "signs": "agree"}, "mean_of_all_copies_eV": {"rev-vdW-DF2": 4.99, "r²SCAN+rVV10": 5.58, "optB88-vdW": 4.94, "RPBE": 6.49}, "in_rev-vdW-DF2": {"copies_by_their_bonds": {"Ta to 5 Al": 3, "Ta to 5 Al and 1 Ta": 1, "Ta to 4 Al and 1 Ta": 1}, "bonds_to_the_slab_Å": {"Ta–Al": "2.69 to 3.36", "Ta–Ta": "2.76 to 2.77"}, "to_the_nearest_other_copy_Å": "2.86 to 3.01", "contacts_of_bonding_length_between_copies": {"Ta–Ta": 2}, "mean_bader_charge_e": -0.26, "work_function_eV": 3.66, "largest_move_of_a_slab_atom_Å": 0.28, "structure_Å": "Ta 5.28 8.55 1.40; C 5.51 7.65 3.66; C 5.81 9.03 3.79; C 4.65 9.77 3.46; C 3.62 8.84 3.14; C 4.15 7.53 3.25; Ta 0.41 12.77 1.41; C 0.56 12.75 3.92; C 1.44 13.76 3.45; C 2.46 13.12 2.69; C 2.20 11.72 2.69; C 1.01 11.49 3.44; Ta 8.19 4.23 1.42; C 6.25 3.49 2.74; C 6.36 4.89 2.82; C 7.58 5.20 3.49; C 8.21 3.97 3.83; C 7.38 2.91 3.35; Ta 0.16 4.47 1.45; C 1.29 5.93 3.03; C 2.19 4.88 2.65; C 1.70 3.66 3.17; C 0.49 3.94 3.85; C 0.23 5.33 3.76; Ta 11.13 -0.02 1.41; C 9.94 1.03 3.21; C 9.21 -0.11 2.79; C 10.00 -1.26 3.07; C 11.22 -0.84 3.67; C 11.18 0.59 3.75"}}, {"copies": 6, "per_nm²": 4.3, "each_further_copy_eV": {"rev-vdW-DF2": 5.56, "r²SCAN+rVV10": 6.17, "optB88-vdW": 5.54, "RPBE": 8.05, "range": "2.51 eV, 40% of their mean size (0.63 eV without RPBE)", "signs": "agree"}, "mean_of_all_copies_eV": {"rev-vdW-DF2": 5.08, "r²SCAN+rVV10": 5.68, "optB88-vdW": 5.04, "RPBE": 6.75}, "in_rev-vdW-DF2": {"copies_by_their_bonds": {"Ta to 5 Al": 3, "Ta to 4 Al and 1 Ta": 3}, "bonds_to_the_slab_Å": {"Ta–Al": "2.73 to 3.04", "Ta–Ta": "2.78"}, "to_the_nearest_other_copy_Å": "2.85", "contacts_of_bonding_length_between_copies": {"Ta–Ta": 3}, "mean_bader_charge_e": -0.25, "work_function_eV": 3.59, "largest_move_of_a_slab_atom_Å": 0.27, "structure_Å": "Ta 8.05 4.22 1.44; C 8.26 4.91 3.76; C 8.22 3.50 3.84; C 9.33 2.97 3.14; C 10.10 4.07 2.66; C 9.42 5.27 3.04; Ta 5.33 -0.05 1.44; C 6.70 1.00 3.04; C 7.38 -0.19 2.66; C 6.61 -1.30 3.14; C 5.50 -0.78 3.84; C 5.53 0.63 3.76; Ta 5.22 4.47 1.49; C 3.85 3.41 3.11; C 3.19 4.60 2.70; C 3.93 5.70 3.23; C 5.02 5.18 3.96; C 4.98 3.77 3.87; Ta 7.94 8.74 1.49; C 7.73 9.45 3.96; C 6.65 9.98 3.22; C 5.91 8.87 2.70; C 6.57 7.68 3.11; C 7.71 8.05 3.87; Ta 2.50 0.19 1.49; C 0.47 0.32 2.70; C 1.20 1.42 3.22; C 2.29 0.90 3.96; C 2.27 -0.50 3.87; C 1.13 -0.87 3.11; Ta -0.11 8.50 1.44; C 0.06 7.78 3.84; C 1.17 7.25 3.14; C 1.94 8.35 2.66; C 1.27 9.54 3.04; C 0.10 9.18 3.76"}}, {"copies": 7, "per_nm²": 5.0, "each_further_copy_eV": {"rev-vdW-DF2": 11.63, "r²SCAN+rVV10": 12.63, "optB88-vdW": 11.59, "RPBE": 13.15, "range": "1.56 eV, 13% of their mean size (1.04 eV without RPBE)", "signs": "agree"}, "mean_of_all_copies_eV": {"rev-vdW-DF2": 6.02, "r²SCAN+rVV10": 6.67, "optB88-vdW": 5.97, "RPBE": 7.66}, "in_rev-vdW-DF2": {"copies_by_their_bonds": {"Ta to 5 Al": 3, "Ta to 4 Al and 1 Ta": 1, "C to 1 Al; Ta to 5 Al": 1, "no bond to the slab": 1, "Ta to 1 Al": 1}, "bonds_to_the_slab_Å": {"C–Al": "2.37", "Ta–Al": "2.64 to 3.16", "Ta–Ta": "2.74"}, "to_the_nearest_other_copy_Å": "2.15 to 3.00", "contacts_of_bonding_length_between_copies": {"C–Ta": 7, "Ta–Ta": 3, "H–Ta": 2}, "mean_bader_charge_e": -0.32, "work_function_eV": 3.26, "moment_of_the_cell_μB": 0.3, "largest_move_of_a_slab_atom_Å": 0.46, "structure_Å": "Ta 5.44 8.62 1.32; C 5.52 7.47 3.40; C 6.23 8.67 3.68; C 5.32 9.75 3.53; C 4.07 9.23 3.14; C 4.18 7.82 3.06; Ta 0.15 12.46 1.40; C 2.13 11.64 2.41; C 1.12 10.65 2.65; C 0.16 11.24 3.52; C 0.60 12.56 3.84; C 1.79 12.81 3.13; Ta 8.25 4.26 1.38; C 10.13 4.49 2.93; C 9.20 4.10 4.07; C 7.95 4.89 3.71; C 8.30 5.99 2.80; C 9.62 5.73 2.26; Ta 2.67 4.39 1.50; C 2.88 2.79 3.16; C 4.19 3.09 2.68; C 4.47 4.46 2.92; C 3.39 5.00 3.71; C 2.37 3.96 3.84; Ta 7.74 2.59 3.61; C 8.00 2.43 6.08; C 6.71 2.96 5.79; C 5.96 1.95 5.15; C 6.79 0.79 5.04; C 8.05 1.10 5.61; Ta 0.95 5.90 3.17; C 0.50 6.18 5.58; C 1.66 6.95 5.27; C 1.28 8.02 4.43; C -0.12 7.92 4.20; C -0.60 6.80 4.94; Ta 10.96 0.05 1.43; C 10.72 1.30 3.51; C 11.13 -0.01 3.84; C 10.15 -0.93 3.38; C 9.08 -0.17 2.80; C 9.38 1.23 2.98"}}], "denser_layers": "The search stopped once further copies bound over 3.5 eV more weakly than a lone one on PET-MAD. Beyond 6 in the cell further copies bind over 3.5 eV more weakly than a lone one in rev-vdW-DF2, so those rows are forced packings. A real layer may saturate well before that.", "unevenness": "In rev-vdW-DF2 these counts lie above patches of a thinner and a denser layer: 3 (0.37 eV a cell), 5 (0.39 eV a cell). Either the copies gather into islands, or the cell or the search missed a lower arrangement.", "whether_the_methods_agree_on_further_copies": {"margin_eV": 0.05, "on_each_member's_sign": {"agree": 7, "disagree": 0}, "on_each_pair's_order": {"agree": 19, "disagree": 0, "too_close_to_tell": 2}}, "run_times": ["a search for a fragment's layers with the learned potential PET-MAD (172 atoms): 4,045 s on 16 vCPUs (AMD EPYC).", "anneals by molecular dynamics, and relaxations with a learned potential, and not DFT, 7 runs (95 to 161 atoms): 44 to 105 s each on one shared H100.", "relaxations with a learned potential, and not DFT, 7 runs (95 to 161 atoms): 1 to 2 s each on one shared H100.", "rev-vdW-DF2 relaxation of a slab in our DFT code, 26 runs (84 to 161 atoms): 35 to 2,346 s each on 16 vCPUs (AMD EPYC, Intel Xeon).", "rev-vdW-DF2 single point on a slab in our DFT code, with a search for lower electronic states, 8 runs (84 to 150 atoms): 17 to 555 s each on 16 vCPUs (AMD EPYC, Intel Xeon).", "r²SCAN+rVV10 single point on a slab in our DFT code, with a search for lower electronic states, 7 runs (84 to 150 atoms): 101 to 563 s each on 16 vCPUs (AMD EPYC, Intel Xeon).", "optB88-vdW single point on a slab in our DFT code, with a search for lower electronic states, 7 runs (84 to 150 atoms): 38 to 214 s each on 16 vCPUs (AMD EPYC, Intel Xeon).", "RPBE single point on a slab in our DFT code, with a search for lower electronic states, 7 runs (84 to 150 atoms): 43 to 155 s each on 16 vCPUs (AMD EPYC, Intel Xeon).", "rev-vdW-DF2 single point on a slab in our DFT code, with a search for lower electronic states (161 atoms): 688 s on 32 vCPUs (Intel Xeon).", "r²SCAN+rVV10 single point on a slab in our DFT code, with a search for lower electronic states (161 atoms): 800 s on 32 vCPUs (Intel Xeon).", "optB88-vdW single point on a slab in our DFT code, with a search for lower electronic states (161 atoms): 1,006 s on 32 vCPUs (Intel Xeon).", "RPBE single point on a slab in our DFT code, with a search for lower electronic states (161 atoms): 692 s on 32 vCPUs (Intel Xeon)."]}